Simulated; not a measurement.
{"formula": "U2N2Se", "space_group": "P-3m1", "property": "electric field gradients and quadrupole couplings", "method": {"name": "r²SCAN", "program": "dft", "known_error": "In our tests on 74 crystals, none a known magnet or with a U, 83 quadrupole couplings lay typically 10% from the measured ones, but small ones can be far off, and in four salts with nearly degenerate d orbitals Fe's Mössbauer splittings were mostly 1.6 to 3 times too large."}, "notes": ["The gradients are for atoms at rest. Vzz is the tensor's principal value of largest size. A coupling is the size of eQVzz/h, for the isotope's tabulated quadrupole moment Q (Stone, IAEA, INDC(NDS)-0833, 2021).", "Spin–orbit coupling is left out, which can move the gradients at and beside U. In our tests it moved some heavy elements' by next to nothing, and Bi's in Bi₂Se₃ by over half.", "The gradients are those of the magnetic state, whose order, uneven filling of the orbitals or slight distortion can give a site a gradient or an asymmetry that the structure's symmetry forbids. Where it makes a site's atoms differ, the largest is given. An NQR line leaves out the hyperfine field of that order, which would split it.", "The remaining notes are on the crystal's structure and ground state.", "A partly filled 5f shell has several states in r²SCAN, and a calculation can end in one that is up to 0.1 eV per atom above the lowest, with another gap and another ranking of the magnetic orders. In our tests, r²SCAN's volumes for metals with moments on uranium ran from 4% too small to 7% too large. In our tests against measurement, r²SCAN bound U₂N₃ too strongly, by 0.12 to 0.15 eV per atom, though it had UN's formation energy right.", "DFT can miss strong correlation in the 5f bands of uranium, so the real states at the Fermi level may be quite different.", "r²SCAN can give a metal moments that are too large, or that the real one lacks, and can choose the wrong order."], "caution": "Some of these results are doubtful; see the notes after them.", "values": {"sites": {"U": {"Vzz_1e21_V_per_m2": null}, "N": {"Vzz_1e21_V_per_m2": -0.43, "asymmetry": 0.0, "Vzz_axis": "along c (towards a neighbouring U)", "isotope": "14N", "quadrupole_coupling_size_MHz": 0.211, "highest_NQR_line_MHz": 0.158}, "Se": {"Vzz_1e21_V_per_m2": 3.29, "asymmetry": 0.0}}}, "structure": {"cell": {"a": 3.841, "c": 7.009}, "sites": [["U", "2d", "1/3", "2/3", 0.2975], ["N", "2d", "1/3", "2/3", 0.6263], ["Se", "1a", 0, 0, 0]], "relaxed_in": "r²SCAN", "starting_structure": "a calculated one from the Materials Project"}, "ground_state": {"method": "r²SCAN", "program": "dft", "energy_above_hull_meV_per_atom": 0, "magnetic_order": "antiferromagnetic"}, "notes_on_the_results": {"notes": ["In 10²¹ V/m², Vzz comes out as +14.3 (asymmetry 0.00) at U. That isn't given as a value, since the f shell may be partly filled, and this calculation can't be relied on for which of its orbitals are filled.", "By Löwdin's projections, N's p orbital along the axis of Vzz holds 1.33 electrons, and the two across it 1.31 each on average. These counts move charge from anions to cations, so they compare only between sites with like neighbours, and to about 0.03 electron. In our tests an imbalance of under 0.2 electron followed the gradient poorly.", "At Se, a coarser mesh of k-points may change the gradient by up to a quarter, or by 0.04 × 10²¹ V/m² where it is small.", "The remaining notes are on the crystal's structure and ground state.", "Learned potentials relaxed some other structures of this formula and put them higher, and DFT didn't calculate them, so one may still be lower.", "The ground state's moments on uranium are the spins alone, without the orbital moments that spin–orbit coupling brings. The real moments on uranium, and their order, may be quite different, and in many such metals they vanish."]}, "run_times": {"this_property": ["r²SCAN single point with electric field gradients, 2 runs (10 atoms, spin-polarised): 50 s (1,445 k-points) and 62 s (2,646 k-points) on 16 vCPUs.", "r²SCAN single point (10 atoms, 676 k-points, spin-polarised): 18 s on 16 vCPUs (AMD EPYC).", "Together these used 35 vCPU-minutes."]}}